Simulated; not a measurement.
{"formula": "Ba4RhAuZn2", "space_group": "P-6m2", "property": "phonon-limited electrical resistivity", "method": {"name": "Harmonic phonons and their coupling to the electrons by linear response in PBEsol, with spin–orbit coupling, and then the Boltzmann equation, whose result our own script scales to the converged plasma energy", "program": "dft", "known_error": "In our tests on 16 heavy metals it gave 0.6 to 1.3 times the measured resistivities, and typically 0.85 times."}, "notes": ["The mesh of phonons stands for a supercell 14 Å wide. The electrons' smearing of 0.4 eV, with which the phonons were calculated, can hide a weak charge-density wave. For the sums over the Fermi surface, the phonons and their coupling were interpolated onto a much denser mesh.", "The resistivity that is given without an axis is the inverse of the conductivity's mean over directions, the mean free path is a mean too, and the plasma energy a root mean square.", "In our tests on 19 superconductors, which were without spin–orbit coupling, λ in PBEsol missed the value inferred from experiment by a factor of 1.4 on average.", "It's in PBEsol since we don't run r²SCAN's linear response with spin–orbit coupling."], "caution": "Some of these results are doubtful; see the notes after them.", "values": {"resistivity_300K_microohm_cm": 79, "resistivity_by_axis_300K_microohm_cm": {"a": 73, "c": 92}, "resistivity_rise_300K_percent_per_K": 0.34, "resistivity_77K_microohm_cm": 17, "resistivity_of_8nm_wire_along_best_of_three_axes_300K_microohm_cm": 120, "current_weighted_mean_free_path_300K_nm": 8.5, "drude_lifetime_300K_fs": 20, "electronic_thermal_conductivity_by_wiedemann_franz_300K_W_per_m_K": 9.3, "plasma_energy_eV": 1.8, "plasma_energy_by_axis_eV": {"a": 1.8, "c": 1.7}, "root_mean_square_fermi_speed_1e6_m_per_s": 0.34, "states_of_both_spins_at_fermi_level_per_eV_per_atom": 0.37, "electron_phonon_coupling_lambda": 0.17, "transport_electron_phonon_coupling": 0.18, "phonon_energy_below_which_half_of_the_transport_coupling_lies_meV": 8.1, "phonon_energy_below_which_half_of_the_resistivity_at_77K_lies_meV": 7.5}, "structure": {"cell": {"a": 4.529, "c": 16.898}, "sites": [["Ba", "2g", 0, 0, 0.3726], ["Ba", "2h", "1/3", "2/3", 0.1212], ["Rh", "1e", "2/3", "1/3", 0], ["Au", "1f", "2/3", "1/3", 0.5], ["Zn", "1a", 0, 0, 0], ["Zn", "1d", "1/3", "2/3", 0.5]], "relaxed_in": "r²SCAN+rVV10", "starting_structure": "a calculated one from the Open Quantum Materials Database"}, "ground_state": {"method": "r²SCAN+rVV10", "program": "dft", "energy_above_hull_meV_per_atom": 18, "magnetic_order": "none"}, "notes_on_the_results": {"notes": ["The values aren't for the structure given, but for the one to which it relaxes again in PBEsol without dispersion forces or spin–orbit coupling, where its volume is 3.3% smaller and its cell's proportions change by 2%.", "The density of states is averaged over much less than 0.1 eV, and a mean over that range differs from it.", "In μΩ cm, the resistivity is 1207 times the transport coupling, λ_tr, over the square of the plasma energy in eV, times 0.99 for how fully 300 K excites the phonons, and times 1.13 for the rest: the current favours the states that scatter least, and the bands change within kT of the Fermi level. The rise with temperature and the value at 77 K are by Ziman's formula, which at 77 K lay 10 to 80% above the full Boltzmann equation in our tests.", "The wire is a square one along a, the best of three directions at right angles, whose walls scatter every electron diffusely. Wires in other directions may differ: in our two tests on cubic metals, they gave up to 7% more in NiAl, and about twice as much in ReO₃.", "The mean free path isn't scaled to the converged plasma energy, and its convergence with the mesh for the Fermi surface wasn't checked. With an eighth of the points on the mesh for the Fermi surface, the resistivity comes out within 1%, and changes by up to 4% along single directions, and the wire's differs by 1%. The density of states on the mesh for the Fermi surface is 6% below the converged one, so λ is probably about as much too low. The figure that is given for the states at the Fermi level is the converged one, and not the mesh's. The phonons' own mesh wasn't refined. The phonons were calculated directly at none of the wavevectors that would double the primitive cell, so an instability there could be missed."]}, "run_times": {"this_property": ["PBEsol single point (8 atoms, 50 k-points): 8 s on 4 vCPUs (Intel Xeon).", "PBEsol relaxation, 2 runs (8 atoms, 5 steps): 25 s (192 k-points) and 2.0 min (363 k-points) on 4 vCPUs (Intel Xeon).", "PBEsol+SOC DFPT electron–phonon coupling with its ground state, Boltzmann resistivity and Eliashberg equations (8 atoms, 72 k-points, 9-point q-mesh, 1,944-point fine k- and q-mesh): 55 min on 60 vCPUs (Intel Xeon).", "Together these used 55 vCPU-hours."]}}